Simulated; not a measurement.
{"material": "amorphous SiO₂/largely crystalline HfO₂ with an oxide layer of 50% Sm and 50% Ti", "family": "dipole layers between amorphous silica and largely crystalline hafnia", "design": {"dopant": "Ti", "codopant": "Sm", "share": 50}, "added_cations_1e14_per_cm2": {"Sm": 3.63, "Ti": 3.63}, "method": "Learned potentials made this structure. NEP89 quenched the two films, and PET-MAD relaxed them, and then, with every mass set to 25 u, melted the middle of the stack at 5000 K, held it at 3200 K for 4.5 ps, cooled it to 1400 K in 9 ps and then to 100 K, and relaxed it. r²SCAN in our DFT code at 500 eV (PAW, Γ point, dipole correction) then relaxed it for up to 12 steps, towards 0.12 eV/Å. Atoms tagged 0 stayed where the potentials put them, and those tagged 2 moved as one body. The undoped stacks' and crystalline oxides' values were calculated beforehand in our DFT code, with the same PAW files. A threshold shift is the vacuum step of a blank, which is the same stack with a layer of HfO₂, less this stack's. The learned potential is poor for open 4f shells, so it melted Y in place of Sm, and only the DFT relaxation tells the two apart. There Sm is trivalent, with its 4f electrons held in the core, so their levels are left out of the gap.", "check_against_measurements": "This method missed its check: for six elements, differences between mean shifts were 0.32 V off, where 0.25 was allowed and predicting no change gives 0.44. That supports a large change's direction, and not its size. The other quantities are unchecked. No measured shift was compared for Sm. Measured with Ti alone, in other stacks: about +0.25 V for 1 nm of its oxide (Maeng et al., Applied Physics Letters 96, 082905, 2010).", "limits": "There is no silicon channel, gate metal or fixed charge, and the layer was put at the interface by hand. The potentials have no explicit long-range electrostatics. PET-MAD's energies favour large dipoles more than r²SCAN's do, so it probably exaggerates differences between layers. The slab's free faces can set its gap. The melt's height is fixed by an assumed volume for each oxide, which the added thickness mostly repeats.", "note": "This is one small glass. Its step scatters from glass to glass by 0.6 to 1.2 V, depending on the layer, so only the mean of many is a prediction. A state's shares are as our DFT code divides it among the atoms, and another division would give other shares.", "caution": "Some of these results are doubtful; see the notes after them.", "zero_of_the_shifts": "The blank only adds HfO₂ to HfO₂, which should shift nothing, yet its vacuum step lies 0.26 ± 0.05 V from that of the stack with no layer, for an unknown cause. So the zero of these shifts is unsure by about that much, and those from the blank were mostly more negative than the measured ones. This layer's mean shift is negative from the blank and positive from the stack with no layer, so the calculation doesn't show which way it moves a threshold.", "threshold_shift_of_all_cells_V": {"mean": -0.202, "standard_error": 0.065, "cells": 126, "mean_from_the_stack_with_no_layer": 0.062}, "r2SCAN": {"vacuum_step_hafnia_less_silica_eV": -1.567, "slab_gap_eV": 3.409, "highest_filled_state_shares": {"O": 0.94, "Si": 0.03, "Hf": 0.01, "Ti": 0.01, "Sm": 0.02}, "lowest_empty_state_shares": {"O": 0.21, "Si": 0.02, "Hf": 0.02, "Ti": 0.76, "Sm": 0.0}, "threshold_shift_V": 0.105, "largest_force_left_eV_per_angstrom": 0.089, "dopants": {"Sm": {"effective_coordination_number": 5.4, "oxygen_bond_angstrom": 2.309, "share_of_its_oxygens_on_Si": 0.26, "share_of_its_oxygens_on_Hf": 0.63}, "Ti": {"effective_coordination_number": 3.75, "oxygen_bond_angstrom": 1.816, "share_of_its_oxygens_on_Si": 0.56, "share_of_its_oxygens_on_Hf": 0.31}}, "Si_O_Si_bridges": 42, "oxygens_on_one_Si": 12, "O_O_bonds": 0}, "structure_from_the_learned_potentials": {"cell_angstrom": [10.5, 10.5, 29.0], "elements": "O Si O O O O O O O O O O O Si Si Si O O Si Si O O O O Si Si O Si Si O Si O Si O O O O Si O Si Si O O O Si O O O O O Si O O O O O O O Si O Si O Si O O Si Si Si Si O O O Hf O O Hf Hf O O O O O O O O O O O O Hf O O O Hf O Hf O O O O O O Hf O Hf O O Hf Hf Hf O O Hf O O O Hf Hf O O O O Hf O Hf Hf O Hf O Hf O Hf O O Hf Hf O O O Hf O O O Hf Ti Ti O Sm O Sm O Ti O Sm O O Sm O O O O Ti O O O O", "tags": "0110011100010000110011011111000110010011100000101001011000011110001100111112112222211121222111121121222111221121222211221121212211222112221112121111111111111111111111", "positions_angstrom": [[9.02, 7.674, 6.078], [8.511, 8.613, 12.107], [3.329, 7.513, 10.623], [6.569, 7.898, 8.688], [5.704, 0.952, 7.73], [3.135, 9.293, 12.695], [8.992, 7.533, 13.223], [2.298, 1.994, 9.54], [7.184, 9.766, 6.14], [5.627, 4.313, 5.512], [6.888, 3.154, 7.397], [1.639, 3.747, 11.745], [9.786, 10.264, 6.038], [10.114, 6.482, 6.416], [3.222, 9.884, 6.358], [6.782, 3.162, 5.768], [7.016, 9.255, 12.344], [10.233, 5.032, 12.949], [4.653, 4.762, 6.778], [9.652, 3.538, 6.053], [5.672, 6.036, 10.429], [1.2, 6.217, 10.954], [3.261, 10.345, 7.91], [5.899, 2.738, 9.75], [6.104, 5.558, 11.948], [2.441, 6.366, 9.867], [2.226, 9.899, 10.243], [10.243, 10.1, 13.653], [9.175, 4.836, 8.675], [6.327, 1.685, 5.278], [5.993, 0.391, 6.206], [7.149, 10.227, 9.953], [3.356, 9.071, 11.117], [0.166, 2.249, 5.911], [3.303, 5.57, 6.353], [8.967, 10.304, 14.691], [5.41, 5.811, 7.744], [2.508, 6.942, 6.77], [4.818, 9.69, 10.817], [5.462, 2.628, 11.299], [7.738, 8.846, 9.349], [2.224, 7.022, 8.363], [3.272, 8.268, 6.278], [9.987, 6.098, 8.008], [8.67, 9.215, 6.569], [1.891, 0.118, 5.737], [8.498, 8.065, 10.563], [4.352, 3.371, 7.614], [6.109, 1.262, 11.876], [10.084, 5.055, 5.606], [0.534, 0.724, 6.44], [9.681, 4.277, 10.097], [1.067, 7.062, 6.059], [4.466, 4.09, 14.966], [5.93, 3.924, 12.122], [8.748, 9.251, 8.19], [8.274, 3.358, 5.197], [9.363, 3.619, 7.636], [5.638, 2.512, 8.203], [3.869, 2.669, 11.362], [6.25, 10.248, 11.303], [5.483, 6.332, 13.208], [1.229, 5.24, 12.267], [4.597, 10.316, 5.638], [0.81, 0.624, 8.07], [6.348, 6.304, 8.944], [2.643, 3.272, 10.504], [3.846, 9.813, 14.1], [2.168, 0.381, 8.96], [7.698, 5.417, 8.939], [0.112, 9.648, 16.854], [2.93, 4.763, 9.77], [0.372, 7.614, 17.735], [8.871, 8.327, 18.128], [5.728, 1.172, 18.778], [1.938, 0.727, 23.371], [1.888, 10.103, 19.632], [10.491, 6.06, 19.121], [3.687, 7.126, 23.802], [3.687, 9.933, 23.743], [7.186, 9.935, 23.751], [7.189, 1.876, 23.801], [3.687, 4.683, 23.748], [8.43, 0.694, 18.205], [3.573, 6.078, 19.762], [2.051, 6.188, 17.676], [8.927, 4.73, 21.795], [1.793, 6.034, 13.593], [8.936, 7.451, 21.987], [8.936, 0.729, 23.373], [5.436, 9.978, 21.789], [3.589, 0.739, 19.983], [8.833, 3.622, 18.117], [5.268, 9.995, 19.72], [0.024, 6.794, 15.879], [1.938, 5.978, 23.375], [10.122, 1.692, 16.309], [5.39, 6.254, 18.138], [8.926, 9.978, 21.789], [2.048, 8.69, 18.148], [7.185, 4.686, 23.756], [5.436, 4.73, 21.794], [5.438, 0.728, 23.374], [7.41, 6.147, 19.48], [5.418, 4.92, 19.648], [3.675, 8.717, 20.101], [3.687, 1.874, 23.801], [0.188, 3.314, 22.275], [3.742, 2.218, 18.59], [1.861, 5.01, 19.529], [1.935, 4.725, 21.792], [7.148, 3.571, 20.116], [3.689, 8.563, 22.272], [1.938, 2.199, 21.983], [5.437, 7.451, 21.989], [1.935, 9.974, 21.788], [3.688, 7.401, 18.158], [8.909, 4.857, 19.702], [0.185, 9.933, 23.74], [0.188, 7.126, 23.801], [1.995, 1.008, 18.092], [0.224, 8.677, 20.073], [0.188, 8.563, 22.271], [0.612, 8.76, 14.024], [7.187, 3.319, 22.278], [9.076, 9.8, 19.656], [7.189, 7.127, 23.803], [3.688, 3.314, 22.275], [0.094, 0.676, 19.839], [7.102, 2.468, 18.059], [0.189, 1.874, 23.8], [8.936, 5.98, 23.378], [5.44, 2.201, 21.989], [7.144, 9.052, 20.07], [6.937, 7.562, 18.019], [5.438, 5.979, 23.379], [8.937, 2.202, 21.987], [0.186, 4.684, 23.746], [1.486, 3.288, 15.16], [5.146, 2.323, 15.16], [3.758, 3.578, 20.167], [1.937, 7.448, 21.985], [3.934, 1.833, 16.589], [7.187, 8.568, 22.275], [5.441, 7.206, 14.906], [9.229, 0.118, 16.478], [0.663, 0.909, 13.807], [1.968, 0.999, 15.832], [6.923, 2.19, 16.11], [10.141, 2.757, 14.299], [5.376, 3.604, 18.12], [8.907, 4.353, 11.762], [2.104, 3.587, 18.168], [2.669, 5.015, 15.644], [2.831, 9.677, 15.315], [0.202, 3.693, 20.172], [0.187, 2.316, 18.43], [6.873, 7.248, 16.053], [5.336, 8.825, 18.049], [8.684, 2.886, 12.639], [9.592, 9.844, 12.19], [0.074, 7.078, 14.113], [4.289, 0.9, 14.019], [4.013, 6.915, 16.0], [5.166, 8.899, 14.385], [7.715, 5.668, 11.937]]}, "structure_after_r2SCAN": {"cell_angstrom": [10.5, 10.5, 29.0], "elements": "O Si O O O O O O O O O O O Si Si Si O O Si Si O O O O Si Si O Si Si O Si O Si O O O O Si O Si Si O O O Si O O O O O Si O O O O O O O Si O Si O Si O O Si Si Si Si O O O Hf O O Hf Hf O O O O O O O O O O O O Hf O O O Hf O Hf O O O O O O Hf O Hf O O Hf Hf Hf O O Hf O O O Hf Hf O O O O Hf O Hf Hf O Hf O Hf O Hf O O Hf Hf O O O Hf O O O Hf Ti Ti O Sm O Sm O Ti O Sm O O Sm O O O O Ti O O O O", "tags": "0110011100010000110011011111000110010011100000101001011000011110001100111112112222211121222111121121222111221121222211221121212211222112221112121111111111111111111111", "positions_angstrom": [[9.02, 7.674, 6.078], [8.454, 8.567, 12.047], [3.33, 7.474, 10.596], [6.569, 7.898, 8.688], [5.704, 0.952, 7.73], [3.1, 9.168, 12.643], [8.948, 7.513, 13.175], [2.322, 1.98, 9.518], [7.184, 9.766, 6.14], [5.627, 4.313, 5.512], [6.888, 3.154, 7.397], [1.599, 3.721, 11.695], [9.786, 10.264, 6.038], [10.114, 6.482, 6.416], [3.222, 9.884, 6.358], [6.782, 3.162, 5.768], [6.969, 9.213, 12.303], [10.144, 4.99, 12.846], [4.653, 4.762, 6.778], [9.652, 3.538, 6.053], [5.624, 6.009, 10.389], [1.154, 6.201, 10.887], [3.261, 10.345, 7.91], [5.904, 2.717, 9.751], [6.036, 5.562, 11.917], [2.427, 6.345, 9.846], [2.202, 9.874, 10.222], [10.181, 10.064, 13.504], [9.175, 4.836, 8.675], [6.327, 1.685, 5.278], [5.993, 0.391, 6.206], [7.136, 10.232, 9.949], [3.337, 9.032, 11.066], [0.166, 2.249, 5.911], [3.303, 5.57, 6.353], [8.908, 10.209, 14.554], [5.41, 5.811, 7.744], [2.508, 6.942, 6.77], [4.784, 9.693, 10.781], [5.441, 2.618, 11.289], [7.723, 8.853, 9.335], [2.224, 7.022, 8.363], [3.272, 8.268, 6.278], [9.987, 6.098, 8.008], [8.67, 9.215, 6.569], [1.891, 0.118, 5.737], [8.451, 8.008, 10.518], [4.352, 3.371, 7.614], [6.048, 1.241, 11.898], [10.084, 5.055, 5.606], [0.534, 0.724, 6.44], [9.718, 4.282, 10.073], [1.067, 7.062, 6.059], [4.455, 4.031, 14.768], [5.9, 3.924, 12.099], [8.748, 9.251, 8.19], [8.274, 3.358, 5.197], [9.363, 3.619, 7.636], [5.638, 2.512, 8.203], [3.85, 2.676, 11.354], [6.214, 10.234, 11.284], [5.364, 6.341, 13.139], [1.144, 5.205, 12.182], [4.597, 10.316, 5.638], [0.81, 0.624, 8.07], [6.348, 6.304, 8.944], [2.629, 3.264, 10.48], [3.779, 9.712, 14.036], [2.168, 0.381, 8.96], [7.698, 5.417, 8.939], [0.087, 9.627, 16.732], [2.922, 4.748, 9.749], [0.337, 7.615, 17.634], [8.814, 8.344, 17.954], [5.685, 1.164, 18.613], [1.883, 0.689, 23.198], [1.853, 10.089, 19.476], [10.428, 6.032, 18.968], [3.632, 7.087, 23.629], [3.632, 9.894, 23.57], [7.131, 9.896, 23.578], [7.134, 1.838, 23.628], [3.633, 4.645, 23.575], [8.371, 0.687, 18.065], [3.525, 6.047, 19.624], [2.0, 6.209, 17.568], [8.873, 4.692, 21.622], [1.715, 6.01, 13.494], [8.882, 7.413, 21.814], [8.882, 0.691, 23.2], [5.381, 9.94, 21.616], [3.556, 0.716, 19.84], [8.733, 3.654, 17.907], [5.224, 9.989, 19.551], [-0.02, 6.785, 15.776], [1.883, 5.939, 23.202], [9.995, 1.583, 16.138], [5.349, 6.261, 18.024], [8.872, 9.94, 21.616], [2.015, 8.687, 18.01], [7.13, 4.647, 23.583], [5.382, 4.691, 21.621], [5.384, 0.69, 23.201], [7.365, 6.129, 19.346], [5.374, 4.897, 19.49], [3.643, 8.692, 19.937], [3.632, 1.835, 23.628], [0.133, 3.276, 22.102], [3.716, 2.192, 18.43], [1.818, 4.986, 19.367], [1.88, 4.687, 21.619], [7.106, 3.528, 19.948], [3.634, 8.525, 22.099], [1.883, 2.161, 21.81], [5.383, 7.412, 21.816], [1.88, 9.936, 21.615], [3.648, 7.403, 18.038], [8.852, 4.834, 19.534], [0.13, 9.895, 23.567], [0.134, 7.087, 23.628], [1.99, 0.987, 17.952], [0.168, 8.634, 19.881], [0.133, 8.524, 22.098], [0.589, 8.761, 13.899], [7.133, 3.281, 22.105], [9.024, 9.78, 19.496], [7.134, 7.089, 23.63], [3.633, 3.276, 22.102], [0.056, 0.632, 19.701], [7.04, 2.463, 17.856], [0.134, 1.836, 23.627], [8.881, 5.942, 23.205], [5.385, 2.163, 21.816], [7.092, 9.02, 19.896], [6.886, 7.562, 17.899], [5.384, 5.94, 23.206], [8.883, 2.164, 21.814], [0.132, 4.646, 23.573], [1.361, 3.256, 15.015], [5.088, 2.267, 14.954], [3.705, 3.547, 19.999], [1.883, 7.41, 21.812], [3.925, 1.84, 16.437], [7.132, 8.53, 22.102], [5.431, 7.231, 14.82], [9.14, 0.0, 16.351], [0.557, 0.897, 13.617], [1.929, 0.938, 15.626], [6.871, 2.18, 15.906], [9.934, 2.751, 14.196], [5.337, 3.612, 17.95], [8.795, 4.381, 11.653], [2.1, 3.605, 17.967], [2.622, 4.962, 15.554], [2.79, 9.499, 15.254], [0.148, 3.685, 20.007], [0.121, 2.284, 18.229], [6.874, 7.226, 15.945], [5.291, 8.832, 17.882], [8.52, 2.878, 12.433], [9.533, 9.796, 12.051], [0.049, 7.08, 14.022], [4.053, 0.838, 13.94], [4.02, 6.919, 15.895], [5.183, 8.943, 14.318], [7.636, 5.722, 11.928]]}, "notes_on_the_results": {"known_limit": "Where our DFT code holds a lanthanide's 4f shell in the core, it uses pslibrary's PAW files with an added f projector. That projector was set by agreement with VASP, so a repeat in VASP isn't wholly independent. "}, "run_times": ["melt and quench of 2 cells with the learned potential PET-MAD, 64 runs (166 atoms): 2,433 to 7,972 s each on 4 vCPUs (AMD EPYC, Intel Xeon).", "r²SCAN relaxation in our DFT code, 128 runs (166 atoms): 126 to 1,040 s each on 16 vCPUs (AMD EPYC, Intel Xeon).", "HSE06 single point in our DFT code, 4 runs (166 atoms): 474 to 921 s each on 16 vCPUs (AMD EPYC)."]}